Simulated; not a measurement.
{"formula": "MnV3O8", "space_group": "C2", "property": "Bader charges", "method": {"name": "r²SCAN+U (U = 1.7 eV on Mn and 1 eV on V), with Bader's analysis of the density", "program": "our DFT code", "known_error": "In our tests on over 100 crystals, our DFT code's and VASP's mean charges of an element differed by 0.01 e in the median, and by about 0.3 e at most, in perchlorates, where our DFT code's match a calculation with all the electrons."}, "notes": ["Sites are numbered by element in the order of the structure's list, and are given only where an element's atoms differ by 0.05 e or more.", "A Bader charge is not an oxidation state: in a salt it's usually smaller, and in an alloy it also counts how the atoms share the space.", "Our own script averages the atoms' charges, and gives any maximum of the density on a bond between two like atoms of a non-metal or metalloid to those atoms.", "The remaining notes are on the crystal's structure and ground state.", "In our tests on oxides, the gap in r²SCAN with a U missed measured ones by 0.5 eV on average, and was about as often too wide as too narrow.", "r²SCAN+U can choose the wrong magnetic order, or give one to a crystal that really has none."], "structure": {"cell": {"a": 8.254, "b": 8.232, "c": 8.087, "beta": 90}, "sites": [["Mn", "2a", 0, 0, 0], ["V", "2b", 0, 0.4555, 0.5], ["V", "4c", 0.2276, 0.7291, 0.2575], ["O", "4c", 0.1017, 0.8637, 0.1757], ["O", "4c", 0.115, 0.5816, 0.3696], ["O", "4c", 0.1384, 0.3282, 0.604], ["O", "4c", 0.1661, 0.1381, 0.8895]], "relaxed_in": "r²SCAN+U (U = 1.7 eV on Mn and 1 eV on V)", "starting_structure": "a calculated one from the Materials Project"}, "values": {"mean_charges_e": {"Mn": 1.63, "V": 2.28, "O": -1.06}, "charges_of_unlike_sites_e": {"V1": 2.22, "V2": 2.3}, "mean_basin_volumes_Å3": {"Mn": 12.9, "V": 8.1, "O": 19.4}}, "ground_state": {"method": "r²SCAN+U", "program": "our DFT code", "energy_above_hull_meV_per_atom": 90, "magnetic_order": "antiferromagnetic"}, "notes_on_the_results": {"notes": ["The basins leave out 30% of the cell, where the density is under 0.001 electrons per bohr³.", "The remaining notes are on the crystal's structure and ground state.", "The crystal's relaxation began in space group P1 with 12 atoms in the primitive cell, and ended within 0.03 Å of the higher symmetry of space group C2.", "Another structure of this formula, one from the Materials Project in space group Cm, lies 43 meV per atom below the crystal."]}, "run_times": {"this_property": ["Our DFT code, r²SCAN+U single point with Bader charges (24 atoms, 90 k-points, spin-polarised): 2.2 min on 16 vCPUs (AMD EPYC)."]}}